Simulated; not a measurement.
{"property": "core-level binding energies and their shifts (XPS)", "surface": "TiN(111), with a full layer of O in the places of the next N, and H on one O in three", "species": "O (oxygen atom), adsorbed whole. It is bonded to 3 Ti of the surface, in a hollow with no atom of the next layer beneath it. Within the slab 3 Ti–N and 2 Ti–O bonds opened.", "structure_from": "r²SCAN+rVV10 in our DFT code relaxed it, after a search with a learned potential. It's the lowest structure found in which the adsorbate stays whole, and its reactions, which may lead lower, weren't searched for. In that functional it lies at -6.28 eV from the clean slab and the free adsorbate.", "series": ["Core levels after adsorption of single atoms on TiN(111), with a full layer of O in the places of the next N, and H on one O in three, changing the element", "Core levels after adsorption of OHx on TiN(111), with a full layer of O in the places of the next N, and H on one O in three, changing the number of H", "Core levels after adsorption of O on the metals, nitrides and oxides that meet in selective deposition, changing the surface", "Core levels after adsorption of O on TiN(111), changing how the surface is ended"], "slab": "The slab was cut from the bulk crystal, with 7 atomic layers, of which 4 are Ti. The lowest 3 are held at the bulk's places. A held layer of O covers its back. Here its cell has 48 Ti, 36 N, 25 O and 4 H in all, on 0.93 nm², which makes 1.08 of the added species per nm². The full, ordered layer is an idealised ending.", "definition": "A binding energy is the energy that takes one electron out of that atom's core shell, with the other electrons relaxed and the nuclei held, as in the main line of an X-ray photoelectron spectrum (XPS). It counts from the Fermi level. For a shift from a gas, the clean face's work function is added. A shift is this line less the other, so that a positive one is a higher binding energy. Its initial-state part is the change in the depth of the shell's Kohn–Sham level without a hole, and its final-state part is the rest, which is negative where the hole is better screened. Satellites, multiplets and vibrations are left out.", "method": "Plane-wave PAW DFT in VASP 6.6.1, in r²SCAN, RPBE and PBEsol, all on that one structure, with a cutoff of 450 eV, real-space projectors, Gaussian smearing of 0.15 eV, a shifted 3×3 mesh, and the Coulomb kernel cut off across the vacuum. The PAW files are Ti_sv, N_GW, O and H. Each energy is the difference of two self-consistent total energies, with and without the hole (ΔSCF). The hole is spherical and has no spin, and the rest of the core is frozen. The runs have no spin. The electron goes to the Fermi level. Our own classical correction, for a charge and its mirror image with the calculated dipole, takes out the repulsion of the hole's periodic images. Charges are Bader's, from critic2, and count the hole's own. They're only a rough guide to a shift, since a hole makes its atom's basin swell, and the border between two atoms of one element moves easily. So a species' gain of Bader electrons overstates what the hole draws from the slab, most of all where its atom is bonded to the surface. A bond here is a distance within about 0.4 Å of the sum of two covalent radii.", "scale": "The calculation gives only differences, so each functional is made to match one measured line of each element, which no shift depends on: O 1s at 539.9 eV in H2O gas (as given by Ozaki et al., 2016); Ti 2p3/2 at 453.8 eV from the Fermi level in titanium (as given by the X-Ray Data Booklet); N 1s at 405.52 eV in NH3 gas (as given by Jana and Herbert, 2023).", "known_errors": "Our lab check was on faces of metals, clean and with atoms or small molecules. r²SCAN missed 19 measured shifts of the substrate's own top atoms by 0.07 eV on average, or 20% of their mean size (RPBE by 0.06 eV and PBEsol by 0.06 eV), and by 0.1 at most, and had the right sign in 15 of the 15 of 0.2 eV or more. It missed 34 binding energies by 0.20 eV on average, or 0.05% (RPBE by 0.26 eV and PBEsol by 0.27 eV), and by 0.7 at most. In a change of those from one species or surface to another it missed by 0.29 eV, or 23% of the changes' mean size. That met our own marks. It had no case like this one, with such a species on this sort of substrate, so these values' errors may be larger. The scale of Ti is set in a metallic crystal, and carries over to other materials less well. On such scales r²SCAN's binding energies of gases were off from measurements by -0.1 to +0.1 eV for Sn, -1.2 to -0.3 eV for Ti, -1.1 to -0.3 eV for Cr, +0.3 to +0.4 eV for Fe and +0.2 to +0.9 eV for Co (at most 0.3%), and no other element was tested. A distance between such a line and another element's has that error too, and shifts between like compounds should be surer. On the molecules by which we chose the PAW files, r²SCAN's shifts differed on average from those of all-electron PySCF, whose whole core relaxes, by 0.03 eV for O (2%; 8 molecules; 0.05 eV in the final-state part alone), 0.09 eV for Ti (3%; 3 molecules; 0.10 eV in the final-state part alone) and 0.04 eV for N (1%; 8 molecules; 0.02 eV in the final-state part alone). In tests on Al, Cu or Ru, a line moved by 0.02 eV on average and 0.07 at most with the holes twice as far apart, at the same coverage (6 holes, in PBEsol); by 0.01 eV on average and 0.02 at most with a finer k-mesh (6 holes, in PBEsol); by 0.04 eV on average and 0.14 at most with a cutoff of 600 eV and exact projectors (6 holes, in r²SCAN). At the top of a tall species the holes' distance moved one by 0.11 eV. No thicker slab of a metal was tested. No shift of a surface species from a free molecule was checked against measurements, and such a one also has the error of the face's vacuum level. The lines are for this coverage, and include the field of the species in the other cells. In three PBEsol tests outside metals, a quarter of the coverage moved a line by 0.14 to 0.37 eV, or 14 to 27% of the species' change to the vacuum level. A line also depends on its structure: bonds 0.02 Å shorter moved one molecule's Hf 4f by 0.22 eV.", "substrate": {"about": "Its own lines are of a hole in a supercell of 128 atoms of the bulk crystal, at the slab's calculated lattice. The scales' crystals have lattices of their own, so even a pure metal's line can differ a little from the one that sets its scale.", "binding_energy_eV": {"Ti 2p3/2": {"r²SCAN": 454.73, "RPBE": 454.75, "PBEsol": 454.76}, "N 1s": {"r²SCAN": 397.22, "RPBE": 397.22, "PBEsol": 397.43}}, "clean_face's_work_function_eV": {"r²SCAN": 3.48, "RPBE": 3.35, "PBEsol": 3.56}, "work_function_with_the_species_in_r²SCAN_eV": 3.68}, "lines": [{"line": "O 1s", "atom": "O1", "which_is": "O, bonded to 3 Ti of the surface", "atoms_like_it_with_itself": 1, "bond_lengths_ang": {"surface Ti": [1.82, 2.04, 2.04]}, "height_over_the_clean_face's_outermost_heavy_atom_ang": 0.0, "binding_energy_eV": {"r²SCAN": 530.72, "RPBE": 530.56, "PBEsol": 530.75}, "shifts": [{"from": "free H2O's O bonded to 2 H", "eV": {"r²SCAN": -5.7, "RPBE": -5.99, "PBEsol": -5.59}, "initial-state_part_in_r²SCAN_eV": -0.33, "final-state_part_in_r²SCAN_eV": -5.37}], "in_r²SCAN": {"bader_charge_without_and_with_the_hole_e": [-1.22, -0.78], "species'_gain_of_bader_electrons_with_the_hole": 0.57, "correction_for_the_hole's_images_already_included_eV": -0.01}}, {"line": "Ti 2p3/2", "atom": "Ti2", "which_is": "surface Ti bonded to 2 O and 3 N, and to O of the species", "atoms_like_it_with_itself": 2, "bond_lengths_ang": {"O": [1.98, 2.02], "N": [2.07, 2.1, 2.11], "species O": [2.04]}, "height_over_the_clean_face's_outermost_heavy_atom_ang": -1.1, "binding_energy_eV": {"r²SCAN": 455.15, "RPBE": 455.12, "PBEsol": 455.11}, "shifts": [{"from": "the substrate's own line", "eV": {"r²SCAN": 0.42, "RPBE": 0.37, "PBEsol": 0.36}, "initial-state_part_in_r²SCAN_eV": 0.52, "final-state_part_in_r²SCAN_eV": -0.1}], "in_r²SCAN": {"bader_charge_without_and_with_the_hole_e": [1.99, 1.61], "correction_for_the_hole's_images_already_included_eV": 0.0}}, {"line": "Ti 2p3/2", "atom": "Ti3", "which_is": "surface Ti bonded to 3 O, and to O of the species", "atoms_like_it_with_itself": 1, "bond_lengths_ang": {"O": [1.81, 1.85, 1.85], "species O": [1.82]}, "height_over_the_clean_face's_outermost_heavy_atom_ang": 0.6, "binding_energy_eV": {"r²SCAN": 456.11, "RPBE": 455.98, "PBEsol": 455.94}, "shifts": [{"from": "the substrate's own line", "eV": {"r²SCAN": 1.38, "RPBE": 1.23, "PBEsol": 1.19}, "initial-state_part_in_r²SCAN_eV": 1.04, "final-state_part_in_r²SCAN_eV": 0.34}], "in_r²SCAN": {"bader_charge_without_and_with_the_hole_e": [2.22, 1.88], "correction_for_the_hole's_images_already_included_eV": 0.0}}], "agreement_of_the_functionals": {"shifts_whose_sign_they_agree_on": 3, "shifts_whose_sign_they_disagree_on": 0, "their_mean_span": "0.22 eV, or 9% of the shifts' mean size"}, "clean_face's_top_atoms'_binding_energies_in_r²SCAN_eV": ["O bonded to H and 3 Ti, 0.0 Å deep: 532.67", "Ti bonded to 3 O and 3 N, 1.1 Å deep: 455.04", "O bonded to 3 Ti, 0.1 Å deep: 530.14", "Ti bonded to 6 N, 3.6 Å deep: 454.60"], "structure": {"about": "In Å, with z along the outward normal. The atoms with lines are numbered, and the rest of the species and the slab's nearest atoms follow.", "cell_ang": [[10.347, 0.0, 0.0], [-5.174, 8.961, 0.0], [0.0, 0.0, 23.0]], "atoms": ["O1 0.00 0.00 0.00", "Ti2 0.89 -1.45 -1.14", "Ti3 0.86 1.50 0.58", "O 0.88 1.53 2.39", "O 0.00 3.02 -0.01", "O 2.61 1.52 -0.01", "O 2.59 -1.46 -0.12", "O 0.02 -2.97 -0.14", "Ti -1.70 0.05 -1.14", "N 1.75 -0.02 -2.37", "N -0.84 -1.46 -2.34", "N 1.75 -2.96 -2.32", "H 0.51 0.86 2.97", "Ti 3.35 0.04 -1.19", "Ti 0.03 0.06 -3.49", "Ti -1.66 -2.87 -1.12", "N -0.90 1.51 -2.37", "Ti 3.50 -2.86 -1.11", "O -2.58 -1.47 -0.14", "Ti 0.02 -2.95 -3.56", "O -2.56 1.51 -0.12", "Ti 0.79 -4.45 -1.14", "Ti 2.62 -1.51 -3.59", "Ti -1.64 2.92 -1.19", "Ti 3.45 2.94 -1.18", "Ti 0.82 4.46 -1.18", "N 1.77 3.06 -2.36"]}, "run_times": ["the ground state of a slab in VASP, in PBEsol and then RPBE and then r²SCAN (113 atoms): 3,068 s on 16 vCPUs (AMD EPYC).", "a core hole of a slab in VASP, in PBEsol and then RPBE and then r²SCAN, 3 runs (113 atoms): 2,889 to 3,902 s each on 16 vCPUs (AMD EPYC)."]}